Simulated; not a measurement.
{"formula": "Fr2KMoF6", "space_group": "Fm-3m", "property": "a calculation that gave no result", "of": {"calculation": "magnetocrystalline anisotropy", "settings": {"functional": "r2SCAN", "self-consistent": false}}, "method": {"name": "magnetocrystalline anisotropy, for the crystal as relaxed in r²SCAN+U (U = 2.7 eV on Mo)", "program": "dft"}, "notes": ["The remaining notes are on the crystal's structure and ground state.", "Nearly all the compounds of Fr from which the hull is built are copies of like elements' compounds, so a missing competing phase is likelier than usual.", "The gap in r²SCAN+U may be too narrow, but a U on Mo or W can also open a gap in a crystal that is really a metal.", "r²SCAN+U can choose the wrong magnetic order, or give one to a crystal that really has none."], "caution": "The crystal's structure or ground state is in some doubt; see the notes after the results.", "structure": {"cell": {"a": 9.303}, "sites": [["Fr", "8c", 0.25, 0.25, 0.25], ["K", "4a", 0, 0, 0], ["Mo", "4b", 0.5, 0.5, 0.5], ["F", "24e", 0.2773, 0, 0]], "relaxed_in": "r²SCAN+U (U = 2.7 eV on Mo)", "starting_structure": "a guess, made by putting other elements into another crystal's structure, with its cell estimated from like compounds, by learned potentials and a fit to DFT's volumes"}, "ground_state": {"method": "r²SCAN+U", "program": "dft", "energy_above_hull_meV_per_atom": 0, "magnetic_order": "ferromagnetic", "kind_of_order_is_decided_in_this_method": false}, "notes_on_the_results": {"notes": ["It gave no orbital moments. In r²SCAN the spin moments within atomic spheres are Mo 1.73, F 0.04 μB. This calculation leaves out the U, so its moments and gap differ from the ground state's. The net spin moment gives μ₀M = 0.17 T. Without spin–orbit coupling, and on a rough k-mesh, the gap is about 2.9 eV. The crystal and its order are cubic, so to second order in the coupling no direction is favoured. The fourth-order constant that is left isn't calculated. No orbital moments are given, since they come from second variation, which fails for this crystal. The finest k-mesh has 64 points, with a smearing of 0.05 eV.", "The remaining notes are on the crystal's structure and ground state.", "The magnetic order is undecided, since the lowest states are too close to rank with confidence.", "The gap depends on the order: in r²SCAN+U and on the same k-points, another state, with opposed spins and no net moment, has a gap that is 0.08 eV wider."]}, "run_times": {"this_calculation": ["r²SCAN single point with force-theorem magnetic anisotropy, stopped by an error (10 atoms, 4×4×4 k-mesh, spin-polarised): 10 s on 16 vCPUs (Intel Xeon).", "r²SCAN single point (10 atoms, 4×4×4 k-mesh, spin-polarised): 25 s on 4 vCPUs (Intel Xeon).", "Together these used 4.3 vCPU-minutes."]}}